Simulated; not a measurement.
{"formula": "SrBPO5", "space_group": "P3_121", "property": "dielectric response", "method": {"name": "r²SCAN perturbation theory, at 0 K", "program": "dft", "known_error": "In our tests against measurements, in r²SCAN, electronic permittivities of main-group and closed-shell compounds were typically 4% too high (65 crystals), and static ones under 20 were 4% off (85, mostly measured at room temperature)."}, "notes": ["The indices and the reflectance, at normal incidence, hold well below the gap and above the vibrations, and the polarisability is by Clausius and Mossotti's relation. A single permittivity is a mean over directions, and the single index and the reflectance follow from the mean electronic permittivity. The principal indices are listed lowest first, and the birefringence is their spread.", "Tensors have x along a and y in the plane of a and b, and a Born tensor is that of the atom at its site's listed position, with a row for each direction of the field. An element's sites are numbered in the structure's order.", "The listed frequencies are harmonic, at Γ and transverse, with each degenerate set given once. Stability away from Γ wasn't calculated.", "The static permittivity is for a cell that keeps its shape, so it leaves out any part from a piezoelectric strain.", "The remaining notes are on the crystal's structure and ground state.", "The gap in r²SCAN is typically 20 to 30% too narrow, by our tests."], "values": {"static_permittivity": 8.06, "electronic_permittivity": 2.72, "ionic_permittivity": 5.35, "refractive_index": 1.65, "principal_refractive_indices": [1.642, 1.642, 1.661], "birefringence": 0.019, "reflectance_below_the_gap": 0.06, "electronic_polarisability_Å3_per_formula_unit": 8.07, "static_permittivity_tensor": [[7.54, 0, 0], [0, 7.54, 0], [0, 0, 9.12]], "electronic_permittivity_tensor": [[2.7, 0, 0], [0, 2.7, 0], [0, 0, 2.76]], "born_charges_e": [{"site": "Sr", "mean": 2.58, "tensor": [[2.5, 0, 0], [0, 2.67, 0.07], [0, 0.24, 2.56]]}, {"site": "B", "mean": 2.53, "tensor": [[2.31, 0, 0], [0, 2.53, -0.36], [0, -0.29, 2.75]]}, {"site": "P", "mean": 3.45, "tensor": [[3.7, 0, 0], [0, 3.04, -0.18], [0, -0.01, 3.62]]}, {"site": "O1", "mean": -1.74, "tensor": [[-1.36, 0, 0], [0, -1.5, -0.53], [0, -0.54, -2.37]]}, {"site": "O2", "mean": -1.64, "tensor": [[-1.13, -0.12, -0.15], [-0.21, -2.06, -0.48], [-0.14, -0.4, -1.74]]}, {"site": "O3", "mean": -1.77, "tensor": [[-1.87, 0.58, 0.53], [0.49, -1.89, -0.3], [0.55, -0.35, -1.54]]}], "infrared_active_frequencies_cm-1": [32, 86, 105, 106, 126, 128, 146, 158, 189, 190, 232, 272, 280, 347, 374, 401, 466, 515, 515, 547, 547, 577, 614, 649, 753, 815, 867, 885, 900, 955, 1013, 1037, 1107, 1176, 1198, 1211], "permittivity_that_each_adds": [0.12, 0.07, 0.16, 0.1, 0.75, 0.09, 1.19, 0.96, 0.38, 0.0, 0.02, 0.0, 0.01, 0.06, 0.0, 0.05, 0.03, 0.0, 0.13, 0.01, 0.16, 0.0, 0.01, 0.06, 0.08, 0.04, 0.08, 0.09, 0.14, 0.25, 0.14, 0.07, 0.01, 0.02, 0.06, 0.01], "other_optical_frequencies_cm-1": [105, 230, 270, 363, 419, 526, 671, 959, 1047, 1101], "highest_polar_longitudinal_frequency_cm-1": 1269}, "structure": {"cell": {"a": 6.864, "c": 6.823}, "sites": [["Sr", "3a", 0.3936, 0, "1/3"], ["B", "3a", 0.9013, 0, "1/3"], ["P", "3b", 0.4048, 0, "5/6"], ["O", "3b", 0.9558, 0, "5/6"], ["O", "6c", 0.1382, 0.5869, 0.3118], ["O", "6c", 0.1499, 0.3373, 0.0387]], "relaxed_in": "r²SCAN", "starting_structure": "a measured one from the Crystallography Open Database"}, "ground_state": {"method": "r²SCAN", "program": "dft", "energy_above_hull_meV_per_atom": 0, "magnetic_order": "none"}, "notes_on_the_results": {"notes": ["Of the 5.35 that the ions add to the mean permittivity, 1.19 comes from the vibration at 146 cm⁻¹ (kinetic energy 47% Sr and 42% O), 0.96 from that at 158 cm⁻¹ (60% O and 31% Sr) and 0.75 from that at 126 cm⁻¹ (65% Sr and 30% O). The lowest vibration that adds 0.1 or more is at 32 cm⁻¹ (92% O), and adds 0.12. The polar vibrations' mean frequency, weighted by what each adds and taken over inverse squares, is 131 cm⁻¹.", "The lowest optical vibration's kinetic energy is 92% O, and the highest one's 52% O, 28% P and 20% B."]}, "run_times": {"this_property": ["r²SCAN DFPT Γ-point phonons, permittivity and Born charges with their ground state (24 atoms, 48 k-points): 7.3 min on 16 vCPUs (AMD EPYC)."]}}